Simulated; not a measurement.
{"formula": "C18H10S2", "space_group": "P2_1/c", "property": "band gap", "method": {"name": "HSE06, without phonons or spin–orbit coupling, but for the values that name the coupling", "program": "dft", "known_error": ""}, "notes": ["Coordinates of k are in the reciprocal axes of the conventional cell."], "values": {"band_gap_eV": 2.63, "gap_type": "direct", "valence_top_at": "zone-boundary point k = (0.5, 0.5, −0.5)", "conduction_bottom_at": "zone-boundary point k = (0.5, 0.5, −0.5)", "least_direct_gap_eV": 2.63, "band_gap_with_spin_orbit_eV": 2.63}, "structure": {"cell": {"a": 12.434, "b": 3.916, "c": 14.842, "beta": 121.82}, "sites": [["C", "4e", 0.0326, 0.1768, 0.4359], ["C", "4e", 0.0924, 0.5757, 0.1064], ["C", "4e", 0.1265, 0.1043, 0.5406], ["C", "4e", 0.1911, 0.6391, 0.2129], ["C", "4e", 0.2547, 0.2075, 0.5833], ["C", "4e", 0.3161, 0.5364, 0.2532], ["C", "4e", 0.3341, 0.7127, 0.9022], ["C", "4e", 0.3467, 0.1394, 0.6857], ["C", "4e", 0.3969, 0.6253, 0.362], ["H", "4e", 0.0582, 0.1805, 0.8872], ["H", "4e", 0.2763, 0.1505, 0.0318], ["H", "4e", 0.3718, 0.6143, 0.9813], ["H", "4e", 0.4434, 0.2226, 0.7175], ["H", "4e", 0.4972, 0.5687, 0.4086], ["S", "4e", 0.1754, 0.6632, 0.8091]], "relaxed_in": "r²SCAN+rVV10", "starting_structure": "a measured one from the Crystallography Open Database"}, "ground_state": {"method": "r²SCAN+rVV10", "program": "dft", "energy_above_hull_meV_per_atom": 159, "band_gap_eV": 2.09, "magnetic_order": "none"}, "notes_on_the_results": {"notes": ["Spin–orbit coupling doesn't change the gap in r²SCAN on this structure, and so is taken not to change HSE06's."]}, "run_times": {"this_property": ["HSE06 single point with band energies (60 atoms, 18 k-points, bands at 6 k-points): 49 s on 32 vCPUs (Intel Xeon).", "r²SCAN single point, 2 runs (60 atoms): 4 s (18 k-points) and 11 s (72 k-points) on 16 vCPUs (AMD EPYC).", "r²SCAN single point with band energies, 3 runs (60 atoms, 18 k-points): from 5 s (bands at 10 k-points) to 13 s (bands at 56 k-points) on 16 vCPUs (AMD EPYC), summing to 28 s.", "r²SCAN+SOC single point with band energies (60 atoms, 18 k-points, with a search for the band edges over many further k-points): 17 s on 16 vCPUs (AMD EPYC).", "Together these used 42 vCPU-minutes.", "Of these, the runs added for a study of the band edges with spin–orbit coupling (methods run: r²SCAN, r²SCAN+SOC) used 16 vCPU-minutes.", "A calculation may also rest on runs that weren't added for it."]}}